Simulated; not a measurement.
{"formula": "Au7In2Ga2", "space_group": "C2/m", "property": "plasma frequency and Fermi velocity", "method": {"name": "r²SCAN", "program": "The DFT code and BoltzTraP2 26.3.1", "known_error": "In our tests on 28 metals, its plasma frequencies missed the measured ones by 13% in the median and were mostly too high, most of all in the magnets Fe and FeSn, at 1.7 and 2.6 times the measured."}, "notes": ["BoltzTraP2 interpolated the bands from 2143 irreducible k-points. The sums over the Fermi surface are at 300 K, without spin–orbit coupling. The plasma frequency is Drude's, unscreened. All electrons are taken to have one mean free path λ, which isn't calculated. Correlations that make electrons heavier are left out."], "values": {"plasma_frequency_eV": 5.53, "rms_fermi_velocity_1e5_m_per_s": 9.73, "resistivity_times_mean_free_path_1e-16_ohm_m2": 16.5, "lowest_plasma_frequency_eV": 4.59, "highest_plasma_frequency_eV": 6.74, "resistivity_times_mean_free_path_along_best_axis_1e-16_ohm_m2": 11.7, "resistivity_times_mean_free_path_along_worst_axis_1e-16_ohm_m2": 23.3}, "structure": {"cell": {"a": 12.432, "b": 8.882, "c": 4.16, "beta": 107.05}, "sites": [["Au", "2a", 0, 0, 0], ["Au", "4i", 0.4145, 0, 0.6596], ["Au", "8j", 0.1697, 0.2198, 0.1697], ["In", "4h", 0, 0.2193, 0.5], ["Ga", "4i", 0.2836, 0, 0.0374]], "relaxed_in": "r²SCAN", "starting_structure": "a calculated one from the Alexandria database"}, "ground_state": {"method": "r²SCAN", "program": "dft", "energy_above_hull_meV_per_atom": 15, "magnetic_order": "none"}, "notes_on_the_results": {"notes": ["The plasma frequency is 6.74 eV at 28° from [10−1], 5.03 along b and 4.59 at 27° from [101], with a root mean square of 5.53. On their own k-mesh, these sums have 0.25 states per eV and atom at the Fermi level.", "The resistivity times λ is 11.7 × 10⁻¹⁶ Ω m² at 27° from [10−1], 18.6 along b and 23.3 at 28° from [101], with a harmonic mean of 16.5."]}, "run_times": {"this_property": ["r²SCAN single point with band energies, 9 runs (11 atoms, 200 k-points): from 16 s (bands at 109 k-points) to 37 s (bands at 757 k-points) on 16 vCPUs (AMD EPYC), summing to 4.4 min.", "BoltzTraP2, band interpolation and Boltzmann transport, 4 runs (11 atoms): from 11 s (6 bands, 109 irreducible k-points) to 26 s (7 bands, 2,143 irreducible k-points) on 4 vCPUs (Intel Xeon), summing to 60 s.", "Together these used 74 vCPU-minutes."]}}